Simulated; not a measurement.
{"formula": "Ru2IrGa3", "space_group": "P4/mmm", "property": "plasma frequency and Fermi velocity", "method": {"name": "r²SCAN", "program": "The DFT code and BoltzTraP2 26.3.1", "known_error": "In our tests on 28 metals, its plasma frequencies missed the measured ones by 13% in the median and were mostly too high, most of all in the magnets Fe and FeSn, at 1.7 and 2.6 times the measured."}, "notes": ["BoltzTraP2 interpolated the bands from 576 irreducible k-points. The sums over the Fermi surface are at 300 K, without spin–orbit coupling. The plasma frequency is Drude's, unscreened. All electrons are taken to have one mean free path λ, which isn't calculated. Correlations that make electrons heavier are left out."], "structure": {"cell": {"a": 2.998, "c": 9.051}, "sites": [["Ru", "2g", 0, 0, 0.3336], ["Ir", "1a", 0, 0, 0], ["Ga", "1d", 0.5, 0.5, 0.5], ["Ga", "2h", 0.5, 0.5, 0.1728]], "relaxed_in": "r²SCAN", "starting_structure": "a calculated one from the Alexandria database"}, "values": {"plasma_frequency_eV": 6.45, "rms_fermi_velocity_1e5_m_per_s": 5.98, "resistivity_times_mean_free_path_1e-16_ohm_m2": 8.77, "lowest_plasma_frequency_eV": 5.83, "highest_plasma_frequency_eV": 6.74, "resistivity_times_mean_free_path_along_best_axis_1e-16_ohm_m2": 7.9, "resistivity_times_mean_free_path_along_worst_axis_1e-16_ohm_m2": 11.3}, "ground_state": {"method": "r²SCAN", "program": "dft", "energy_above_hull_meV_per_atom": 20, "magnetic_order": "none"}, "notes_on_the_results": {"notes": ["The plasma frequency is 6.74 eV in the ab plane and 5.83 along c, with a root mean square of 6.45. On their own k-mesh, these sums have 0.60 states per eV and atom at the Fermi level.", "The resistivity times λ is 7.90 × 10⁻¹⁶ Ω m² in the ab plane and 11.3 along c, with a harmonic mean of 8.77."]}, "run_times": {"this_property": ["r²SCAN single point with band energies, 4 runs (6 atoms, 486 k-points): from 12 s to 18 s (both of those: bands at 320 k-points) on 4 vCPUs (AMD EPYC), summing to 61 s.", "r²SCAN single point with band energies (6 atoms, 486 k-points, bands at 576 k-points): 9 s on 16 vCPUs (AMD EPYC).", "BoltzTraP2, band interpolation and Boltzmann transport, 3 runs (6 atoms, 7 bands): from 14 s (234 irreducible k-points) to 21 s (576 irreducible k-points) on 4 vCPUs (AMD EPYC), summing to 50 s.", "Together these used 9.8 vCPU-minutes."]}}